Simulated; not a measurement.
{"series": "surface segregation, as the cover changes (dopant: Al; crystal: Si; face: (001)-2×1)", "what_changes": "the cover", "about": "These values are gathered from the members' own records, and the series may have further members that aren't given here. A pair of members is compared in the methods that have both. The methods disagree on it if two put it in opposite orders, each by more than any stated margin, and it's otherwise too close to tell if one is within that margin. Signs are counted likewise. A percentage is null where the mean size is within the margin. Agreement between methods doesn't show that they're right.", "quantities": [{"quantity": "the segregation energy from a deep layer to the lowest site in the outermost layer of the atoms that it replaces, with any cover left in place, in eV", "methods_and_checks": ["Plane-wave PAW DFT on slabs in the DFT code, with no zero-point terms. The structures were relaxed with r²SCAN+rVV10, and any other method is a single point on those. This sort of step missed our check against measurements. Against 6 measured segregation enthalpies on Si(001) and Ge(001), r²SCAN+rVV10 was off by 0.29 eV on average (53% of their mean size), and too low in 4. On the same structures the error was 0.30 eV (53%) in HSE06-D3(BJ), 0.26 eV (47%) in rev-vdW-DF2, 0.28 eV (51%) in RPBE. Of 9 differences over 0.3 eV between those cases, r²SCAN+rVV10 had the right sign in 8, and was off by 0.39 eV (72%) on average. The references are all one laboratory's, from growth that may not have reached equilibrium, and no compound was checked. RPBE has no dispersion term, so can put a state that dispersion binds, as it does a large adsorbed molecule, far too high. The methods' agreement is therefore also counted without it. "], "members": [{"member": "Br", "note": "The program warned of one of its states in HSE06-D3(BJ).", "r²SCAN+rVV10": -0.76, "HSE06-D3(BJ)": -0.74, "rev-vdW-DF2": -0.72, "RPBE": -0.76}, {"member": "Cl", "note": "The program warned of one of its states in HSE06-D3(BJ).", "r²SCAN+rVV10": -0.76, "HSE06-D3(BJ)": -0.74, "rev-vdW-DF2": -0.72, "RPBE": -0.75}, {"member": "none", "note": "Its own record lists a doubt. The program warned of one of its states in HSE06-D3(BJ).", "r²SCAN+rVV10": -1.32, "HSE06-D3(BJ)": -1.46, "rev-vdW-DF2": -1.07, "RPBE": -1.07}], "agreement": {"margin": 0.03, "all methods but RPBE": {"on_each_member's_sign": {"agree": 3, "disagree": 0}, "on_each_pair's_order": {"agree": 2, "disagree": 0, "too_close_to_tell": 1}}, "all methods": {"on_each_member's_sign": {"agree": 3, "disagree": 0}, "on_each_pair's_order": {"agree": 2, "disagree": 0, "too_close_to_tell": 1}}, "HSE06-D3(BJ) against r²SCAN+rVV10": {"on_each_member's_sign": {"agree": 3, "disagree": 0}, "on_each_pair's_order": {"agree": 2, "disagree": 0, "too_close_to_tell": 1}, "mean_difference": -0.0333, "mean_absolute_difference_as_percent_of_the_mean_size": 6.3, "mean_absolute_difference_in_changes_between_members_as_percent_of_their_mean_size": 28.6}, "rev-vdW-DF2 against r²SCAN+rVV10": {"on_each_member's_sign": {"agree": 3, "disagree": 0}, "on_each_pair's_order": {"agree": 2, "disagree": 0, "too_close_to_tell": 1}, "mean_difference": 0.11, "mean_absolute_difference_as_percent_of_the_mean_size": 11.6, "mean_absolute_difference_in_changes_between_members_as_percent_of_their_mean_size": 37.5}, "RPBE against r²SCAN+rVV10": {"on_each_member's_sign": {"agree": 3, "disagree": 0}, "on_each_pair's_order": {"agree": 2, "disagree": 0, "too_close_to_tell": 1}, "mean_difference": 0.0867, "mean_absolute_difference_as_percent_of_the_mean_size": 9.2, "mean_absolute_difference_in_changes_between_members_as_percent_of_their_mean_size": 44.6}}}, {"quantity": "the segregation energy from a deep layer to the lowest site in the second outermost layer of the atoms that it replaces, with any cover left in place, in eV", "methods_and_checks": ["Plane-wave PAW DFT on slabs in the DFT code, with no zero-point terms. The structures were relaxed with r²SCAN+rVV10, and any other method is a single point on those. This sort of step missed our check against measurements. Against 6 measured segregation enthalpies on Si(001) and Ge(001), r²SCAN+rVV10 was off by 0.29 eV on average (53% of their mean size), and too low in 4. On the same structures the error was 0.30 eV (53%) in HSE06-D3(BJ), 0.26 eV (47%) in rev-vdW-DF2, 0.28 eV (51%) in RPBE. Of 9 differences over 0.3 eV between those cases, r²SCAN+rVV10 had the right sign in 8, and was off by 0.39 eV (72%) on average. The references are all one laboratory's, from growth that may not have reached equilibrium, and no compound was checked. RPBE has no dispersion term, so can put a state that dispersion binds, as it does a large adsorbed molecule, far too high. The methods' agreement is therefore also counted without it. "], "members": [{"member": "Br", "note": "The program warned of one of its states in HSE06-D3(BJ).", "r²SCAN+rVV10": -0.02, "HSE06-D3(BJ)": -0.04, "rev-vdW-DF2": -0.04, "RPBE": -0.08}, {"member": "Cl", "note": "The program warned of one of its states in HSE06-D3(BJ).", "r²SCAN+rVV10": 0.01, "HSE06-D3(BJ)": 0.0, "rev-vdW-DF2": 0.0, "RPBE": -0.03}, {"member": "none", "note": "Its own record lists a doubt. The program warned of one of its states in HSE06-D3(BJ).", "r²SCAN+rVV10": -0.78, "HSE06-D3(BJ)": -0.89, "rev-vdW-DF2": -0.59, "RPBE": -0.61}], "agreement": {"margin": 0.03, "all methods but RPBE": {"on_each_member's_sign": {"agree": 1, "disagree": 0, "too_close_to_tell": 2}, "on_each_pair's_order": {"agree": 2, "disagree": 0, "too_close_to_tell": 1}}, "all methods": {"on_each_member's_sign": {"agree": 1, "disagree": 0, "too_close_to_tell": 2}, "on_each_pair's_order": {"agree": 2, "disagree": 0, "too_close_to_tell": 1}}, "HSE06-D3(BJ) against r²SCAN+rVV10": {"on_each_member's_sign": {"agree": 1, "disagree": 0, "too_close_to_tell": 2}, "on_each_pair's_order": {"agree": 2, "disagree": 0, "too_close_to_tell": 1}, "mean_difference": -0.0467, "mean_absolute_difference_as_percent_of_the_mean_size": 17.3, "mean_absolute_difference_in_changes_between_members_as_percent_of_their_mean_size": 12.7}, "rev-vdW-DF2 against r²SCAN+rVV10": {"on_each_member's_sign": {"agree": 1, "disagree": 0, "too_close_to_tell": 2}, "on_each_pair's_order": {"agree": 2, "disagree": 0, "too_close_to_tell": 1}, "mean_difference": 0.0533, "mean_absolute_difference_as_percent_of_the_mean_size": 27.2, "mean_absolute_difference_in_changes_between_members_as_percent_of_their_mean_size": 26.6}, "RPBE against r²SCAN+rVV10": {"on_each_member's_sign": {"agree": 1, "disagree": 0, "too_close_to_tell": 2}, "on_each_pair's_order": {"agree": 2, "disagree": 0, "too_close_to_tell": 1}, "mean_difference": 0.0233, "mean_absolute_difference_as_percent_of_the_mean_size": 33.3, "mean_absolute_difference_in_changes_between_members_as_percent_of_their_mean_size": 29.1}}}, {"quantity": "the segregation energy from a deep layer to a bare top site, whose covering atom goes to the gas as half a molecule, in eV", "methods_and_checks": ["Plane-wave PAW DFT on slabs in the DFT code, with no zero-point terms. The structures were relaxed with r²SCAN+rVV10, and any other method is a single point on those. This sort of step missed our check against measurements. Against 6 measured segregation enthalpies on Si(001) and Ge(001), r²SCAN+rVV10 was off by 0.29 eV on average (53% of their mean size), and too low in 4. On the same structures the error was 0.30 eV (53%) in HSE06-D3(BJ), 0.26 eV (47%) in rev-vdW-DF2, 0.28 eV (51%) in RPBE. Of 9 differences over 0.3 eV between those cases, r²SCAN+rVV10 had the right sign in 8, and was off by 0.39 eV (72%) on average. The references are all one laboratory's, from growth that may not have reached equilibrium, and no compound was checked. RPBE has no dispersion term, so can put a state that dispersion binds, as it does a large adsorbed molecule, far too high. The methods' agreement is therefore also counted without it. "], "members": [{"member": "Br", "note": "The program warned of one of its states in HSE06-D3(BJ).", "r²SCAN+rVV10": 1.09, "HSE06-D3(BJ)": 0.95, "rev-vdW-DF2": 1.02, "RPBE": 0.59}, {"member": "Cl", "note": "The program warned of one of its states in HSE06-D3(BJ).", "r²SCAN+rVV10": 1.5, "HSE06-D3(BJ)": 1.29, "rev-vdW-DF2": 1.42, "RPBE": 1.12}], "agreement": {"margin": 0.03, "all methods but RPBE": {"on_each_member's_sign": {"agree": 2, "disagree": 0}, "on_each_pair's_order": {"agree": 1, "disagree": 0}}, "all methods": {"on_each_member's_sign": {"agree": 2, "disagree": 0}, "on_each_pair's_order": {"agree": 1, "disagree": 0}}, "HSE06-D3(BJ) against r²SCAN+rVV10": {"on_each_member's_sign": {"agree": 2, "disagree": 0}, "on_each_pair's_order": {"agree": 1, "disagree": 0}, "mean_difference": -0.175, "mean_absolute_difference_as_percent_of_the_mean_size": 13.5, "mean_absolute_difference_in_changes_between_members_as_percent_of_their_mean_size": 17.1}, "rev-vdW-DF2 against r²SCAN+rVV10": {"on_each_member's_sign": {"agree": 2, "disagree": 0}, "on_each_pair's_order": {"agree": 1, "disagree": 0}, "mean_difference": -0.075, "mean_absolute_difference_as_percent_of_the_mean_size": 5.8, "mean_absolute_difference_in_changes_between_members_as_percent_of_their_mean_size": 2.4}, "RPBE against r²SCAN+rVV10": {"on_each_member's_sign": {"agree": 2, "disagree": 0}, "on_each_pair's_order": {"agree": 1, "disagree": 0}, "mean_difference": -0.44, "mean_absolute_difference_as_percent_of_the_mean_size": 34.0, "mean_absolute_difference_in_changes_between_members_as_percent_of_their_mean_size": 29.3}}}]}